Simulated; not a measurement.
{"material": "amorphous Hf₆₀Al₄₀ oxide", "family": "amorphous high-κ oxides", "design": {"base": "Hf", "second": "Al", "second_percent": 40, "third": null, "third_percent": 0, "fourth": null, "fourth_percent": 0, "nitrogen": 0}, "nominal_atomic_percent": {"Al": 14.29, "Hf": 21.43, "O": 64.29}, "method": "One cell of this glass, which learned potentials quenched from the melt and DFT then relaxed. One cell's values scatter about the glass's. Springs kept the hot anions from pairing. So fast a quench leaves more disorder than a real glass has, and the composition may really crystallise or unmix. VASP then calculated the cells in r²SCAN+rVV10 at one k-point, without spin. A cell counts as relaxed if no force is over 0.15 eV/Å. A learned potential proposes how the ions follow a strain or a field, and directions in which it slides are pinned. That can leave one cell's modulus a fifth too high. The moduli are Voigt's averages, an upper bound. Neighbours are counted within 1.32 times the cation's usual distance to its three nearest anions, and their means are over the cations. The mean bond length averages each kind of bond's median. The formation energy is from the elements' crystals and molecules, whose runs had their own cutoff and k-meshes, with no correction. The electrons' responses are plain r²SCAN's. The spectrum is of independent electrons on a finer mesh, with the empty bands raised by HSE06's shift. Tauc's line is fitted where α is 30,000 to 200,000 per cm, and no gap is given where it ends well below the cells' lowest transitions. The index is at 633 nm, from ε∞ in a finite field, with that spectrum's dispersion.", "check_against_measurements": {"summary": "Against measurements on dense films and bulk glasses of oxides and oxynitrides, this method's mean error, and its root-mean-square error in a change, were: density 1% low and 5% (45 cases); Young's modulus 18% low and 21% (29 cases); index 1% high and 3% (34 cases); dielectric constant κ 3% low and 37% (76 cases); Tauc gap 13% low and 23% (31 cases, and 1 with no value). Over amorphous materials of all sorts, they were 1% high and 2% for 50 bond lengths, and 1% high and 13% for 53 coordination numbers. No formation energy or thermal conductivity was compared.", "properties": {"density": {"bar": "met", "least_change_taken_as_resolved": "12%"}, "Young's modulus": {"bar": "missed, with an error in a change of 21% (23% among films), against a bar of 11% and 64% for predicting no change", "least_change_taken_as_resolved": "26%"}, "refractive index": {"bar": "missed, with an error in a change of 4.1% among films, against a bar of 3.5% and 19% for predicting no change", "least_change_taken_as_resolved": "7%"}, "dielectric constant κ": {"bar": "missed, with an error in a change of 37% (45% among films), against a bar of 15% and 90% for predicting no change", "least_change_taken_as_resolved": "57%"}, "Tauc gap": {"bar": "missed, with an error in a change of 23%, against a bar of 9% and 39% for predicting no change", "least_change_taken_as_resolved": "26%"}, "mean bond length": {"bar": "missed, with an error in a change of 2.7% among films, against a bar of 2% and 22% for predicting no change", "least_change_taken_as_resolved": "4%"}, "mean coordination number": {"bar": "missed, with an error in a change of 13% (15% among films), against a bar of 10% and 69% for predicting no change", "least_change_taken_as_resolved": "17%"}}}, "atoms_in_the_cell": {"Al": 14, "Hf": 21, "O": 63}, "density_g_per_cm3": 7.394, "youngs_modulus_gpa": 157.636, "mean_coordination": 5.657, "mean_bond_length_angstrom": 2.009, "formation_energy_ev_per_atom": -3.535, "static_dielectric_constant": 14.791, "refractive_index": 1.952, "tauc_gap_ev": 5.626, "bulk_modulus_gpa": 143.824, "shear_modulus_gpa": 59.832, "electronic_dielectric_constant": 3.718, "hse06_gap_between_levels_at_gamma_ev": 5.371, "failures": [], "structure_from_the_learned_potential": {"cubic_cell_side_angstrom": 10.516, "positions_angstrom": {"Al": [[4.828, 6.429, 3.767], [0.055, 0.615, 3.065], [4.264, 1.16, 9.055], [5.678, 4.209, 9.672], [10.337, 5.235, 6.082], [2.134, 6.456, 5.538], [3.314, 5.37, 1.311], [6.881, 8.543, 3.242], [6.941, 6.383, 1.247], [9.038, 2.253, 1.095], [8.761, 8.466, 10.509], [6.886, 0.326, 0.909], [7.454, 0.954, 3.837], [3.83, 8.298, 7.471]], "Hf": [[5.622, 8.958, 9.493], [6.981, 7.775, 6.096], [2.659, 3.051, 6.26], [2.133, 8.315, 2.682], [7.282, 1.668, 8.622], [10.009, 9.233, 8.027], [2.082, 8.143, 9.882], [4.807, 3.193, 3.813], [9.708, 1.246, 5.925], [9.8, 5.849, 1.975], [1.18, 3.392, 2.93], [4.364, 10.347, 4.743], [9.97, 8.554, 4.686], [0.822, 0.673, 0.026], [3.477, 5.552, 8.538], [6.537, 4.529, 6.305], [0.771, 4.307, 9.606], [8.431, 5.598, 8.884], [8.548, 3.723, 3.762], [2.125, 0.172, 7.073], [3.516, 0.739, 1.518]], "O": [[2.08, 9.562, 0.908], [9.765, 3.623, 1.914], [6.236, 7.445, 10.494], [7.949, 5.321, 2.481], [3.257, 6.71, 6.853], [7.841, 2.128, 2.559], [7.474, 6.165, 7.208], [9.79, 0.642, 1.466], [0.406, 6.979, 5.649], [8.023, 2.075, 5.212], [10.371, 9.182, 10.195], [0.301, 9.985, 6.152], [10.489, 4.889, 3.761], [9.821, 5.454, 10.477], [2.315, 3.937, 8.307], [7.53, 9.692, 10.215], [7.507, 3.565, 7.98], [2.944, 1.128, 5.277], [0.874, 2.063, 6.587], [0.318, 7.411, 2.852], [9.073, 10.506, 4.202], [5.312, 4.941, 8.068], [8.173, 7.803, 4.178], [0.909, 9.691, 3.615], [8.781, 8.6, 6.484], [8.859, 7.603, 8.959], [3.369, 1.658, 7.634], [2.811, 7.089, 1.245], [2.828, 1.346, 10.262], [5.643, 8.359, 7.497], [1.574, 1.449, 2.123], [10.409, 2.511, 10.214], [5.751, 6.284, 5.281], [1.734, 6.162, 9.571], [2.749, 3.411, 4.12], [3.091, 7.046, 4.111], [4.37, 5.046, 2.746], [5.69, 1.272, 4.299], [0.777, 0.35, 8.607], [7.691, 1.712, 0.065], [1.341, 8.434, 8.019], [7.086, 5.019, 10.408], [1.758, 4.466, 1.263], [3.901, 7.53, 9.187], [8.741, 4.626, 5.606], [5.97, 9.025, 4.738], [8.478, 7.436, 1.353], [1.569, 4.814, 5.929], [7.033, 10.142, 2.519], [3.496, 9.787, 8.708], [5.832, 0.352, 8.37], [6.561, 4.02, 4.265], [5.911, 7.227, 2.585], [5.413, 2.511, 9.469], [4.237, 4.947, 10.415], [4.64, 3.608, 5.895], [10.129, 4.927, 7.94], [3.312, 9.265, 6.11], [4.499, 2.278, 2.074], [10.418, 2.145, 4.028], [3.682, 9.759, 2.998], [5.159, 10.49, 0.431], [8.793, 0.634, 7.684]]}}, "structure_relaxed_by_dft": {"cubic_cell_side_angstrom": 10.486, "positions_angstrom": {"Al": [[4.809, 6.421, 3.757], [0.045, 0.615, 3.061], [4.251, 1.138, 9.028], [5.664, 4.18, 9.665], [10.308, 5.212, 5.997], [2.134, 6.457, 5.537], [3.292, 5.352, 1.317], [6.866, 8.511, 3.216], [6.927, 6.348, 1.245], [9.013, 2.26, 1.085], [8.732, 8.433, 10.477], [6.871, 0.341, 0.904], [7.418, 0.942, 3.829], [3.816, 8.279, 7.462]], "Hf": [[5.616, 8.933, 9.457], [6.957, 7.752, 6.07], [2.652, 3.043, 6.256], [2.13, 8.305, 2.673], [7.263, 1.661, 8.587], [9.972, 9.196, 7.999], [2.058, 8.125, 9.861], [4.786, 3.185, 3.809], [9.672, 1.24, 5.918], [9.778, 5.828, 1.972], [1.178, 3.377, 2.932], [4.349, 10.314, 4.734], [9.936, 8.528, 4.659], [0.815, 0.685, 0.023], [3.487, 5.548, 8.524], [6.524, 4.508, 6.286], [0.76, 4.309, 9.534], [8.394, 5.567, 8.85], [8.508, 3.707, 3.753], [2.113, 0.162, 7.052], [3.508, 0.742, 1.511]], "O": [[2.078, 9.542, 0.91], [9.741, 3.62, 1.92], [6.269, 7.411, 10.438], [7.92, 5.301, 2.476], [3.273, 6.69, 6.838], [7.815, 2.116, 2.548], [7.456, 6.15, 7.176], [9.754, 0.644, 1.461], [0.406, 6.971, 5.633], [7.97, 2.055, 5.213], [10.355, 9.139, 10.166], [0.297, 9.962, 6.125], [10.433, 4.87, 3.799], [9.783, 5.435, 10.444], [2.327, 3.932, 8.276], [7.523, 9.678, 10.181], [7.511, 3.562, 7.974], [2.934, 1.129, 5.255], [0.864, 2.068, 6.572], [0.323, 7.386, 2.856], [9.032, 10.473, 4.189], [5.317, 4.921, 8.063], [8.146, 7.762, 4.159], [0.905, 9.671, 3.605], [8.753, 8.579, 6.454], [8.842, 7.58, 8.922], [3.359, 1.649, 7.612], [2.789, 7.067, 1.237], [2.81, 1.35, 10.229], [5.631, 8.338, 7.471], [1.564, 1.453, 2.12], [10.369, 2.518, 10.181], [5.73, 6.257, 5.262], [1.725, 6.145, 9.538], [2.732, 3.406, 4.124], [3.085, 7.046, 4.105], [4.338, 5.037, 2.752], [5.666, 1.27, 4.279], [0.779, 0.345, 8.583], [7.673, 1.722, 0.055], [1.365, 8.42, 7.972], [7.07, 4.98, 10.395], [1.733, 4.467, 1.279], [3.894, 7.515, 9.179], [8.693, 4.583, 5.605], [5.95, 8.995, 4.709], [8.466, 7.414, 1.362], [1.579, 4.816, 5.916], [7.011, 10.107, 2.503], [3.498, 9.769, 8.684], [5.824, 0.338, 8.324], [6.531, 4.011, 4.243], [5.883, 7.206, 2.562], [5.402, 2.486, 9.435], [4.223, 4.921, 10.401], [4.638, 3.576, 5.896], [10.098, 4.909, 7.893], [3.31, 9.233, 6.094], [4.484, 2.288, 2.06], [10.377, 2.138, 4.025], [3.669, 9.74, 2.986], [5.142, 10.474, 0.418], [8.782, 0.607, 7.684]]}}, "run_times": ["melt and quench on the learned potential PET-MAD-S 1.6 (with VASP's single points, to correct its pressure), 6 runs (98 atoms): 2,858 to 6,653 s each on 4 vCPUs (Intel Xeon).", "r²SCAN+rVV10 relaxation in VASP, 6 runs (98 atoms): 214 to 661 s each on 16 vCPUs (AMD EPYC).", "r²SCAN response to a field in VASP, 4 runs (98 atoms): 679 to 1,052 s each on 16 vCPUs (AMD EPYC).", "r²SCAN+rVV10 force constants in VASP, 4 runs (98 atoms): 502 to 835 s each on 16 vCPUs (AMD EPYC, Intel Xeon).", "r²SCAN+rVV10 elastic constants in VASP, 6 runs (98 atoms): 695 to 1,379 s each on 16 vCPUs (AMD EPYC, Intel Xeon).", "HSE06 levels in VASP, 4 runs (98 atoms): 125 to 181 s each on 16 vCPUs (AMD EPYC).", "r²SCAN optical spectrum in VASP, 4 runs (98 atoms): 430 to 531 s each on 16 vCPUs (AMD EPYC)."]}